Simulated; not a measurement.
{"series": "About 7.5 foreign atoms per nm² between two crystals of Al3Sc(111)", "what_changes": "their element", "about": "These values are gathered from the members' own records, and the series may have further members that aren't given here. A pair of members is compared in the methods that have both. The methods disagree on it if two put it in opposite orders, each by more than any stated margin, and it's otherwise too close to tell if one is within that margin. Signs are counted likewise. A percentage is null where the mean size is within the margin. Agreement between methods doesn't show that they're right.", "quantities": [{"quantity": "the specific resistance at 300 K, in fΩ m²", "methods_and_checks": ["Landauer transmission at zero bias between perfect leads, by plane-wave DFT, with every method on one structure. The value is 1/G − (1/G₁ + 1/G₂)/2, where G₁ and G₂ are the ballistic conductances of the two leads alone. A join with foreign atoms is in the lowest form that was found with the conductors' faces free to rearrange, and not as a process would leave it. Leads of one conductor are aligned or twinned, so their clean join has no ordinary grain boundary and little or no resistance, whereas two conductors' has its own. Its values can differ twofold between nearly tied forms, or between repeats. This method missed its lab check. On sharp joins of 27 pairs of elemental metals, the main method differed from the resistances measured in cold, mostly sputtered multilayers by a factor of 1.8 on average, with 16 too high, and several off by over threefold. A magnet counted by a quarter of the sum of its two spins' resistances. Without the 4 pairs that mix most in those samples the mean factor was 1.6. Where two pairs' measurements differ by over 75%, it ordered them rightly 83% of the time. Through a layer of h-BN it was many orders of magnitude under the one measurement, whose transferred sheet may not have been in clean contact. We found no usable measurement for a conducting liner, a residue or a compound's join."], "members": [{"member": "B", "note": "It has 8.1 per nm². From the bottom up, the repeat's layers of atoms around the B are 9 Al + 3 Sc / 9 Al + 1 Sc / 1 B + 1 Sc / 6 Al + 3 B + 3 Sc / 3 B / 9 Al + 3 Sc / 9 Al + 3 Sc, with 2.3, 0.9, 1.3, 0.9, 1.6 and 2.4 Å between their mean heights. Those foreign atoms have 6 bonds to each other. The plane there that the fewest bonds between the leads' atoms cross has 63% as many as in the lower crystal, counting a bond as fading from 2.98 to 3.32 Å. Other forms, in r²SCAN: 1.65 (0.00 J/m² higher) and 1.55 (0.03 J/m² higher).", "r²SCAN": 1.72, "PBEsol": 1.71, "LAK": 1.74}, {"member": "C", "note": "It has 8.1 per nm². From the bottom up, the repeat's layers of atoms around the C are 9 Al + 3 Sc / 9 Al + 3 Sc / 7 C / 9 Al + 3 Sc / 9 Al + 3 Sc, with 2.5, 1.2, 1.2 and 2.5 Å between their mean heights. The plane there that the fewest bonds between the leads' atoms cross has 85% as many as in the lower crystal, counting a bond as fading from 2.98 to 3.32 Å. Other forms, in r²SCAN: 1.77 (0.00 J/m² higher) and 2.34 (0.05 J/m² higher).", "r²SCAN": 1.93, "PBEsol": 1.98, "LAK": 1.91}, {"member": "Cl", "note": "It has 8.1 per nm². From the bottom up, the repeat's layers of atoms around the Cl are 9 Al + 3 Sc / 1 Al / 4 Cl + 2 Sc (over 0.8 Å) / 3 Cl + 1 Al (over 0.7 Å) / 1 Al / 9 Al + 2 Sc, with 1.8, 0.8, 1.4, 1.4 and 0.8 Å between their mean heights. The plane there that the fewest bonds between the leads' atoms cross has 3% as many as in the lower crystal, counting a bond as fading from 2.98 to 3.32 Å. Other forms, in r²SCAN: 20.1 (0.00 J/m² higher) and 29 (0.02 J/m² higher).", "r²SCAN": 17.8, "PBEsol": 14.3, "LAK": 20.8}, {"member": "F", "note": "It has 8.1 per nm². From the bottom up, the repeat's layers of atoms around the F are 9 Al + 3 Sc / 6 Al + 2 Sc + 1 F / 2 F / 1 F + 1 Sc / 6 Al + 2 F + 1 Sc (over 0.6 Å) / 1 F / 9 Al + 3 Sc / 9 Al + 3 Sc, with 2.3, 0.7, 0.7, 1.0, 1.0, 1.4 and 2.4 Å between their mean heights. The plane there that the fewest bonds between the leads' atoms cross has 50% as many as in the lower crystal, counting a bond as fading from 2.98 to 3.32 Å. Other forms, in r²SCAN: 2.74 (0.02 J/m² higher) and 2.73 (0.02 J/m² higher).", "r²SCAN": 2.67, "PBEsol": 2.6, "LAK": 2.71}, {"member": "H", "note": "It has 8.1 per nm². From the bottom up, the repeat's layers of atoms around the H are 9 Al + 3 Sc / 9 Al + 3 Sc / 1 H / 1 H / 9 Al + 3 H + 3 Sc (over 0.8 Å) / 2 H / 9 Al + 3 Sc / 9 Al + 3 Sc, with 2.4, 1.2, 0.5, 0.8, 1.6, 0.7 and 2.4 Å between their mean heights. The plane there that the fewest bonds between the leads' atoms cross has 83% as many as in the lower crystal, counting a bond as fading from 2.98 to 3.32 Å. Other forms, in r²SCAN: 0.963 (0.01 J/m² higher) and 0.965 (0.03 J/m² higher).", "r²SCAN": 0.816, "PBEsol": 0.759, "LAK": 0.838}, {"member": "N", "note": "It has 8.1 per nm². From the bottom up, the repeat's layers of atoms around the N are 9 Al + 3 Sc / 9 Al + 3 Sc / 7 N / 9 Al + 3 Sc / 9 Al + 3 Sc, with 2.4, 1.2, 1.2 and 2.4 Å between their mean heights. The plane there that the fewest bonds between the leads' atoms cross has 92% as many as in the lower crystal, counting a bond as fading from 2.98 to 3.32 Å. Other forms, in r²SCAN: 2.14 (0.03 J/m² higher) and 2.53 (0.08 J/m² higher).", "r²SCAN": 2.47, "PBEsol": 2.35, "LAK": 2.52}, {"member": "O", "note": "It has 8.1 per nm². From the bottom up, the repeat's layers of atoms around the O are 9 Al + 3 Sc / 9 Al + 4 O + 3 Sc (over 1.1 Å) / 9 Al + 3 O + 3 Sc (over 0.7 Å) / 9 Al + 3 Sc, with 2.6, 2.5 and 2.4 Å between their mean heights. The plane there that the fewest bonds between the leads' atoms cross has 70% as many as in the lower crystal, counting a bond as fading from 2.98 to 3.32 Å. Other forms, in r²SCAN: 2.24 (0.03 J/m² higher) and 2.25 (0.04 J/m² higher).", "r²SCAN": 2.27, "PBEsol": 2.22, "LAK": 2.28}, {"member": "S", "note": "It has 8.1 per nm². From the bottom up, the repeat's layers of atoms around the S are 9 Al + 3 Sc / 9 Al + 3 Sc / 7 S (over 0.7 Å) / 9 Al + 3 Sc / 9 Al + 3 Sc, with 2.4, 2.0, 2.1 and 2.4 Å between their mean heights. One plane there is crossed by no bond of under 3.32 Å between the leads' atoms. Other forms, in r²SCAN: 4.8 (0.03 J/m² higher) and 2.1 (0.06 J/m² higher).", "r²SCAN": 2.3, "PBEsol": 2.13, "LAK": 2.43}, {"member": "Si", "note": "It has 8.1 per nm². From the bottom up, the repeat's layers of atoms around the Si are 9 Al + 3 Sc / 7 Si + 3 Al + 1 Sc / 9 Al + 3 Sc, with 2.2 and 2.2 Å between their mean heights. Those foreign atoms have 5 bonds to each other. The plane there that the fewest bonds between the leads' atoms cross has 33% as many as in the lower crystal, counting a bond as fading from 2.98 to 3.32 Å. Other forms, in r²SCAN: 0.957 (0.01 J/m² higher) and 1 (0.02 J/m² higher).", "r²SCAN": 0.981, "PBEsol": 0.987, "LAK": 0.989}], "agreement": {"margin": 0.02, "all methods": {"on_each_member's_sign": {"agree": 9, "disagree": 0}, "on_each_pair's_order": {"agree": 35, "disagree": 1}}, "PBEsol against r²SCAN": {"on_each_member's_sign": {"agree": 9, "disagree": 0}, "on_each_pair's_order": {"agree": 35, "disagree": 1}, "mean_difference": -0.436, "mean_absolute_difference_as_percent_of_the_mean_size": 12.2, "mean_absolute_difference_in_changes_between_members_as_percent_of_their_mean_size": 20.0}, "LAK against r²SCAN": {"on_each_member's_sign": {"agree": 9, "disagree": 0}, "on_each_pair's_order": {"agree": 36, "disagree": 0}, "mean_difference": 0.362, "mean_absolute_difference_as_percent_of_the_mean_size": 10.0, "mean_absolute_difference_in_changes_between_members_as_percent_of_their_mean_size": 16.8}}}, {"quantity": "the least work of separation that was found, with the foreign atoms free to take either face, in J/m²", "methods_and_checks": ["Plane-wave DFT, at 0 K, with the other methods as single points. A join with foreign atoms is in the lowest form that was found with the conductors' faces free to rearrange, and not as a process would leave it. Leads of one conductor are aligned or twinned, so their clean join has no ordinary grain boundary and little or no resistance, whereas two conductors' has its own. Its values can differ twofold between nearly tied forms, or between repeats. The work of separation is the least that was found for a cut at the join, with the foreign atoms free to take any place on either face, so a fast crack may need more. The leads' atoms only relax after each such move, though that can rebuild a face. None comes from or goes to the bulk on parting, so the faces keep any vacancies of the join. Works of adhesion missed our lab check, on 12 similar pairs, nearly all with Cu. Clean cells at 0 K differed from the measurements, most of which were made hot, by 99% of their size on average (10 too high)."], "members": [{"member": "B", "note": "It has 8.1 per nm². From the bottom up, the repeat's layers of atoms around the B are 9 Al + 3 Sc / 9 Al + 1 Sc / 1 B + 1 Sc / 6 Al + 3 B + 3 Sc / 3 B / 9 Al + 3 Sc / 9 Al + 3 Sc, with 2.3, 0.9, 1.3, 0.9, 1.6 and 2.4 Å between their mean heights. Those foreign atoms have 6 bonds to each other. The plane there that the fewest bonds between the leads' atoms cross has 63% as many as in the lower crystal, counting a bond as fading from 2.98 to 3.32 Å.", "r²SCAN": 2.29, "PBEsol": 2.41, "RPBE": 1.9}, {"member": "C", "note": "It has 8.1 per nm². From the bottom up, the repeat's layers of atoms around the C are 9 Al + 3 Sc / 9 Al + 3 Sc / 7 C / 9 Al + 3 Sc / 9 Al + 3 Sc, with 2.5, 1.2, 1.2 and 2.5 Å between their mean heights. The plane there that the fewest bonds between the leads' atoms cross has 85% as many as in the lower crystal, counting a bond as fading from 2.98 to 3.32 Å.", "r²SCAN": 2.31, "PBEsol": 2.43, "RPBE": 1.92}, {"member": "Cl", "note": "It has 8.1 per nm². From the bottom up, the repeat's layers of atoms around the Cl are 9 Al + 3 Sc / 1 Al / 4 Cl + 2 Sc (over 0.8 Å) / 3 Cl + 1 Al (over 0.7 Å) / 1 Al / 9 Al + 2 Sc, with 1.8, 0.8, 1.4, 1.4 and 0.8 Å between their mean heights. The plane there that the fewest bonds between the leads' atoms cross has 3% as many as in the lower crystal, counting a bond as fading from 2.98 to 3.32 Å. On parting, 1 Sc of the leads moved by over 1 Å (up to 1.8), and the work includes whatever that rebuilding gains. A small or negative work, as in RPBE, is unsure, since these methods have no long-range dispersion and only r²SCAN relaxed the gap. A negative one can mean that the rearranged halves lie lower, or that the faces repel at that gap in that method.", "r²SCAN": 0.26, "PBEsol": 0.31, "RPBE": -0.08}, {"member": "F", "note": "It has 8.1 per nm². From the bottom up, the repeat's layers of atoms around the F are 9 Al + 3 Sc / 6 Al + 2 Sc + 1 F / 2 F / 1 F + 1 Sc / 6 Al + 2 F + 1 Sc (over 0.6 Å) / 1 F / 9 Al + 3 Sc / 9 Al + 3 Sc, with 2.3, 0.7, 0.7, 1.0, 1.0, 1.4 and 2.4 Å between their mean heights. The plane there that the fewest bonds between the leads' atoms cross has 50% as many as in the lower crystal, counting a bond as fading from 2.98 to 3.32 Å.", "r²SCAN": 1.33, "PBEsol": 1.34, "RPBE": 0.91}, {"member": "H", "note": "It has 8.1 per nm². From the bottom up, the repeat's layers of atoms around the H are 9 Al + 3 Sc / 9 Al + 3 Sc / 1 H / 1 H / 9 Al + 3 H + 3 Sc (over 0.8 Å) / 2 H / 9 Al + 3 Sc / 9 Al + 3 Sc, with 2.4, 1.2, 0.5, 0.8, 1.6, 0.7 and 2.4 Å between their mean heights. The plane there that the fewest bonds between the leads' atoms cross has 83% as many as in the lower crystal, counting a bond as fading from 2.98 to 3.32 Å.", "r²SCAN": 1.48, "PBEsol": 1.66, "RPBE": 1.14}, {"member": "N", "note": "It has 8.1 per nm². From the bottom up, the repeat's layers of atoms around the N are 9 Al + 3 Sc / 9 Al + 3 Sc / 7 N / 9 Al + 3 Sc / 9 Al + 3 Sc, with 2.4, 1.2, 1.2 and 2.4 Å between their mean heights. The plane there that the fewest bonds between the leads' atoms cross has 92% as many as in the lower crystal, counting a bond as fading from 2.98 to 3.32 Å. On parting, 2 Al + 1 Sc of the leads moved by over 1 Å (up to 3.0), and the work includes whatever that rebuilding gains.", "r²SCAN": 2.44, "PBEsol": 2.76, "RPBE": 1.91}, {"member": "O", "note": "It has 8.1 per nm². From the bottom up, the repeat's layers of atoms around the O are 9 Al + 3 Sc / 9 Al + 4 O + 3 Sc (over 1.1 Å) / 9 Al + 3 O + 3 Sc (over 0.7 Å) / 9 Al + 3 Sc, with 2.6, 2.5 and 2.4 Å between their mean heights. The plane there that the fewest bonds between the leads' atoms cross has 70% as many as in the lower crystal, counting a bond as fading from 2.98 to 3.32 Å.", "r²SCAN": 1.39, "PBEsol": 1.49, "RPBE": 0.9}, {"member": "S", "note": "It has 8.1 per nm². From the bottom up, the repeat's layers of atoms around the S are 9 Al + 3 Sc / 9 Al + 3 Sc / 7 S (over 0.7 Å) / 9 Al + 3 Sc / 9 Al + 3 Sc, with 2.4, 2.0, 2.1 and 2.4 Å between their mean heights. One plane there is crossed by no bond of under 3.32 Å between the leads' atoms. A small or negative work, as in RPBE, is unsure, since these methods have no long-range dispersion and only r²SCAN relaxed the gap.", "r²SCAN": 0.43, "PBEsol": 0.66, "RPBE": 0.09}, {"member": "Si", "note": "It has 8.1 per nm². From the bottom up, the repeat's layers of atoms around the Si are 9 Al + 3 Sc / 7 Si + 3 Al + 1 Sc / 9 Al + 3 Sc, with 2.2 and 2.2 Å between their mean heights. Those foreign atoms have 5 bonds to each other. The plane there that the fewest bonds between the leads' atoms cross has 33% as many as in the lower crystal, counting a bond as fading from 2.98 to 3.32 Å. On parting, 1 Al of the leads moved by over 1 Å (up to 1.2), and the work includes whatever that rebuilding gains.", "r²SCAN": 2.34, "PBEsol": 2.59, "RPBE": 1.95}], "agreement": {"margin": 0.05, "all methods": {"on_each_member's_sign": {"agree": 8, "disagree": 1}, "on_each_pair's_order": {"agree": 29, "disagree": 0, "too_close_to_tell": 7}}, "PBEsol against r²SCAN": {"on_each_member's_sign": {"agree": 9, "disagree": 0}, "on_each_pair's_order": {"agree": 33, "disagree": 0, "too_close_to_tell": 3}, "mean_difference": 0.153, "mean_absolute_difference_as_percent_of_the_mean_size": 9.7, "mean_absolute_difference_in_changes_between_members_as_percent_of_their_mean_size": 12.5}, "RPBE against r²SCAN": {"on_each_member's_sign": {"agree": 8, "disagree": 1}, "on_each_pair's_order": {"agree": 29, "disagree": 0, "too_close_to_tell": 7}, "mean_difference": -0.403, "mean_absolute_difference_as_percent_of_the_mean_size": 25.4, "mean_absolute_difference_in_changes_between_members_as_percent_of_their_mean_size": 7.9}}}]}